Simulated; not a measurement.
{"formula": "EuAuSb", "space_group": "P6_3/mmc", "property": "relaxed structure and ground state", "method": {"name": "LAK", "program": "VASP 6.6.1", "in_general": "The crystal is relaxed with density functional theory in VASP, a plane-wave PAW code, using LAK, a meta-GGA functional, with spin. DFT starts from a learned potential's guess (PET-MAD or PET-OMat) where that lies near the starting structure, and from the starting structure too where the guess goes far. A few collinear magnetic orders are tried wherever a moment survives, and the relaxation keeps the starting symmetry unless such an order lowers it. All this is at 0 K, for perfectly ordered crystals, without zero-point energy, spin–orbit coupling, a Hubbard U or long-range dispersion forces. VASP gives the energies, forces and stresses, and our own optimiser moves the atoms and the cell, with the stress corrected for the finite cutoff."}, "caution": "Some of these results are doubtful; see the notes after them.", "structure": {"cell": {"a": 4.783, "c": 8.632}, "sites": [["Eu", "2a", 0, 0, 0], ["Au", "2c", "1/3", "2/3", 0.25], ["Sb", "2d", "1/3", "2/3", 0.75]], "relaxed_in": "LAK", "starting_structure": "a measured one from the Crystallography Open Database", "before_relaxation": {"space_group": "P6_3/mmc", "cell": {"a": 4.669, "c": 8.486}, "sites": [["Eu", "2a", 0, 0, 0], ["Au", "2c", "1/3", "2/3", 0.25], ["Sb", "2d", "1/3", "2/3", 0.75]]}}, "values": {"volume_Å3_per_atom": 28.5, "density_g_per_cm3": 9.14, "formation_energy_eV_per_atom": -0.888, "band_gap_eV": 0.0, "magnetic_order": "ferromagnetic", "net_spin_moment_μB_per_formula_unit": 6.99, "largest_atomic_spin_moment_μB": 6.94}, "measured": ["Measured at an unlisted temperature: a = 4.669 Å and c = 8.486 Å (Zeitschrift für Naturforschung B 36, 1193, 1981; COD 7209387). The relaxed volume is 6.8% larger."], "notes_on_the_results": {"notes": ["Relaxed EuAuSb: space group P6_3/mmc, 6 atoms in the primitive cell, 28.50 Å³ per atom, 9.14 g/cm³", "Neighbours: Eu has 6 Au at 3.50 Å and 6 Sb at 3.50 Å. Au has 3 Sb at 2.76 Å and 6 Eu at 3.50 Å. Sb has 3 Au at 2.76 Å and 6 Eu at 3.50 Å.", "Formation energy: −0.888 eV per atom, from hcp Eu (space group P6_3/mmc, ferromagnetic in LAK; LAK puts this form 55 meV per atom lower than bcc Eu), fcc Au (space group Fm-3m) and rhombohedral Sb (space group R-3m).", "Magnetism: undecided, since the lowest states are too close to rank with confidence. One has opposed spins and no net moment, and the results here are for another, which is ferromagnetic, with a net moment of 6.99 μB per formula unit (μ₀M = 0.953 T). The moments within atomic spheres, whose radii are about 0.4 of each atom's shortest bond and so grow with it, are Eu 6.94, Sb −0.05 μB.", "This is the lowest state found from seven collinear starts. On the structure relaxed from parallel spins, rougher runs with fewer k-points give the states these energies in meV per Eu, by the share of Eu–Eu pairs that are opposed: none at 4.32 Å and 1/3 at 4.78 Å, −0.7; none at 4.32 Å and 2/3 at 4.78 Å, −0.6; parallel, 0; half at 4.32 Å and none at 4.78 Å, +1.3; all at 4.32 Å and none at 4.78 Å, +2.6. With each relaxed and with the full k-points, the lowest of them no longer lies lower. The list leaves out further states, from +3.2 up.", "Band gap (LAK): none, as the valence and conduction bands overlap, by at least 0.63 eV. The density of states at the Fermi level, averaged over about 0.1 eV, is 0.09 per eV per atom. Its spin polarisation is 67%, in favour of the majority spin. But LAK puts europium's filled 4f states too high, which often closes a gap, and makes what is said of the two spins unreliable. The electrons here nearly fill whole bands, so the real crystal may well be a semiconductor."], "on_the_method": {"caveats": ["The density of states at the Fermi level, averaged over about 0.1 eV, is 0.09 per eV per atom. Its spin polarisation is 67%, in favour of the majority spin. But LAK puts europium's filled 4f states too high, which often closes a gap, and makes what is said of the two spins unreliable."]}}, "run_times": {"this_calculation": ["VASP, LAK single point, 5 runs (spin-polarised, light settings): from 6.2 min (6 atoms, 48 k-points) to 2.3 h (12 atoms, 98 k-points) on 4 vCPUs (Intel Xeon), summing to 3.0 h.", "VASP, LAK single point, 6 runs (spin-polarised): from 17 min (6 atoms, 405 k-points) to 5.1 h (24 atoms, 48 k-points, light settings) on 16 vCPUs, summing to 10 h.", "The learned potential PET-OMat, finite-difference Hessian to precondition DFT's relaxation (6 atoms): 8 s on 4 vCPUs (AMD EPYC).", "VASP, LAK relaxation (6 atoms, 196 k-points, spin-polarised, 4 steps): 34 min on 16 vCPUs (AMD EPYC).", "VASP, LAK single point, unfinished (24 atoms, 180 k-points, spin-polarised): 10 h on 32 vCPUs (AMD EPYC).", "VASP, LAK single point with band energies (6 atoms, 720 k-points, bands at 337 k-points, spin-polarised): 53 min on 16 vCPUs (AMD EPYC).", "Together these used 517 vCPU-hours."]}}